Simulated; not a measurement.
{"formula": "ScSn", "space_group": "Cmcm", "property": "Bader charges", "method": {"name": "r²SCAN, with Bader's analysis of the density", "program": "our DFT code", "known_error": "In our tests on over 100 crystals, our DFT code's and VASP's mean charges of an element differed by 0.01 e in the median, and by about 0.3 e at most, in perchlorates, where our DFT code's match a calculation with all the electrons."}, "notes": ["A Bader charge is not an oxidation state: in a salt it's usually smaller, and in an alloy it also counts how the atoms share the space.", "Our own script averages the atoms' charges, and gives any maximum of the density on a bond between two like atoms of a non-metal or metalloid to those atoms.", "Electrons between the atoms, as in an electride, count as an atom's unless the density has a maximum there.", "The values leave out spin–orbit coupling."], "structure": {"cell": {"a": 4.251, "b": 10.821, "c": 4.129}, "sites": [["Sc", "4c", 0, 0.1292, 0.25], ["Sn", "4c", 0, 0.4004, 0.25]], "relaxed_in": "r²SCAN", "starting_structure": "a calculated one from the Open Quantum Materials Database"}, "values": {"mean_charges_e": {"Sc": 1.44, "Sn": -1.44}, "mean_basin_volumes_Å3": {"Sc": 13.1, "Sn": 34.4}}, "ground_state": {"method": "r²SCAN", "program": "our DFT code", "energy_above_hull_meV_per_atom": 35, "magnetic_order": "none"}, "notes_on_the_results": {"notes": ["The remaining notes are on the crystal's structure and ground state.", "The crystal lies 35 meV per atom above another structure of this formula, one built by analogy with a form of ScPb, in space group I4_1/amd."]}, "run_times": {"this_property": ["Our DFT code, r²SCAN single point with Bader charges (4 atoms, 2,160 k-points): 41 s on 4 vCPUs (Intel Xeon)."]}}